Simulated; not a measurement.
{"formula": "ScZrMnNi3", "space_group": "R3m", "property": "relaxed structure and formation energy", "method": {"name": "r²SCAN", "program": "dft", "known_error": "On magnetic metals in our tests, it missed measured formation enthalpies by 0.08 eV per atom and volumes by 2% on average. Its competing phases and elements may have used any of our builds. Put on one zero, their energies agreed within 0.13 meV per atom in nine of ten, but about one magnetic run in fifty ended in another state."}, "notes": ["A learned potential took the relaxation's first steps, and DFT finished it. No distortion of lower symmetry was looked for, except any that an order of spins or orbitals brings, so the crystal may be unstable against one.", "The hull is built from a list of measured and predicted phases of these elements, in the same method. Most of those were relaxed by a learned potential and then loosely by DFT, which in a few left the potential's cell as it was.", "In our tests the cohesive energies of 22 transition metals missed by 0.4 eV per atom on average, and a compound carries its elements' errors in proportion.", "The states at the Fermi level are averaged over about 0.1 eV.", "Our list of phases has no other structure of this formula, so none was compared.", "The relaxed crystal is itself among the listed phases, one from the Materials Project.", "r²SCAN can give a metal moments that are too large, or that the real one lacks, and can choose the wrong order."], "values": {"formation_energy_eV_per_atom": -0.401, "energy_above_hull_meV_per_atom": 17, "cohesive_energy_eV_per_atom": 4.88, "band_gap_eV": 0.0, "states_at_fermi_level_per_eV_per_atom": 0.77, "unenhanced_sommerfeld_coefficient_mJ_per_K2_per_mol_of_atoms": 1.8, "density_g_per_cm3": 7.13, "volume_Å3_per_atom": 14.25, "magnetic_order": "ferromagnetic", "kind_of_order_is_decided_in_this_method": true, "net_moment_μB_per_formula_unit": 3.06, "dimensions_of_bonding": 3, "is_polar": true, "nearest_neighbours_Å": {"Mn–Ni": 2.45, "Sc–Ni": 2.86, "Zr–Ni": 2.87}, "neighbours": {"Sc": "9 Ni (3 at 2.86 and 6 at 2.91 Å), 3 Mn at 2.92 Å and 4 Zr (1 at 3.00 and 3 at 3.04 Å)", "Zr": "9 Ni (3 at 2.87 and 6 at 2.90 Å), 3 Mn at 2.92 Å and 4 Sc (1 at 3.00 and 3 at 3.04 Å)", "Mn": "6 Ni (3 at 2.45 and 3 at 2.46 Å), 3 Sc at 2.92 Å and 3 Zr at 2.92 Å [icosahedron]", "Ni": "2 Mn at 2.45 and 2.46 Å, 4 Ni at 2.49 Å, 3 Sc (1 at 2.86 and 2 at 2.91 Å) and 3 Zr (1 at 2.87 and 2 at 2.90 Å) [icosahedron]"}, "lowest_mixture_of_other_formulas": [{"formula": "Sc2MnNi3", "space_group": "P6_3/mmc", "share_of_atoms": 0.5, "formation_energy_eV_per_atom": -0.433, "structure_is_from": "Alexandria"}, {"formula": "ZrNi", "space_group": "Cmcm", "share_of_atoms": 0.333, "formation_energy_eV_per_atom": -0.456, "structure_is_from": "the Materials Project"}, {"formula": "MnNi", "space_group": "Pm-3m", "share_of_atoms": 0.167, "formation_energy_eV_per_atom": -0.292, "structure_is_from": "the Materials Project"}], "energy_above_that_mixture_meV_per_atom": 17}, "structure": {"cell": {"a": 4.979, "c": 11.944}, "sites": [["Sc", "3a", 0, 0, 0], ["Zr", "3a", 0, 0, 0.251], ["Mn", "3a", 0, 0, 0.6263], ["Ni", "9b", 0.1669, 0.8331, 0.4591]], "relaxed_in": "r²SCAN", "before_relaxation": {"source": "a calculated one from the Materials Project", "space_group": "R3m", "cell": {"a": 4.946, "c": 12.078}, "sites": [["Sc", "3a", 0, 0, 0], ["Zr", "3a", 0, 0, 0.2505], ["Mn", "3a", 0, 0, 0.6253], ["Ni", "9b", 0.1668, 0.8332, 0.4584]]}}, "notes_on_the_results": {"notes": ["The formation energy is relative to hcp Sc (ferromagnetic in r²SCAN, unlike the real metal; the moments lower that metal by about 40 meV per Sc atom), ω-Zr (lower in r²SCAN than its usual form), antiferromagnetic δ-Mn (lower in r²SCAN than its usual form) and ferromagnetic fcc Ni."]}, "run_times": {"relaxation_and_ground_state": ["r²SCAN single point, 2 runs (6 atoms, spin-polarised): 13 s (5×5×5 k-mesh) and 33 s (8×8×8 k-mesh, light settings) on 4 vCPUs (Intel Xeon 6975P-C).", "r²SCAN relaxation, 2 runs (spin-polarised): 23 s (6 atoms, 448 k-points, 6 steps) and 4.4 min (12 atoms, 256 k-points, 5 steps) on 4 vCPUs (Intel Xeon).", "r²SCAN relaxation (24 atoms, 128 k-points, spin-polarised, 4 steps): 58 s on 16 vCPUs (AMD EPYC).", "r²SCAN single point, 5 runs (spin-polarised): from 13 s (6 atoms, 8×8×8 k-mesh, light settings) to 1.7 min (12 atoms, 256 k-points, light settings) on 4 vCPUs (Intel Xeon), summing to 3.8 min.", "r²SCAN single point, 3 runs (spin-polarised): from 31 s (12 atoms, 500 k-points) to 65 s (24 atoms, 300 k-points) on 16 vCPUs (AMD EPYC), summing to 2.4 min.", "r²SCAN single point with band energies (6 atoms, 10×10×10 k-mesh, bands at 278 k-points, spin-polarised): 43 s on 4 vCPUs (Intel Xeon 6975P-C).", "Together these used 94 vCPU-minutes."]}}